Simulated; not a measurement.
{"formula": "Hf6CrRu5", "space_group": "Immm", "property": "Mössbauer parameters", "of": {"nucleus": "99Ru"}, "method": {"name": "r²SCAN", "program": "dft", "known_error": "In our tests its isomer shifts missed 11 measured ones by 0.06 mm/s on average, of a range of 1.9."}, "notes": ["The parameters are for atoms at rest. Velocities are for the γ ray of 89.4 keV. The coupling is eQVzz, for the excited level's tabulated quadrupole moment Q of +231 mb (Stone, IAEA, INDC(NDS)-0833, 2021). A site's number counts its element's sites in the structure's order.", "The hyperfine field rests on the calculated magnetic order, leaves out its orbital and dipolar parts, which can be as large, and isn't given as a value. In our tests on two oxides, with parallel spins, it was 0.9 and 2.9 times the measured one.", "The isomer shift is against Ru metal, from the density at the nucleus by a straight line that is fitted to the measured shifts of 11 sites. Four of those are complex ions, which we calculated in salts of our own choice. We haven't compared this nucleus's calculated couplings with measured ones.", "Spin–orbit coupling is left out, which can move the gradients at and beside Hf. In our tests it moved some heavy elements' by next to nothing, and Bi's in Bi₂Se₃ by over half.", "The gradients are those of the magnetic state, whose order, uneven filling of the orbitals or slight distortion can give a site a gradient or an asymmetry that the structure's symmetry forbids.", "The remaining notes are on the crystal's structure and ground state.", "r²SCAN puts the magnetic metals Cr, Fe and Co too low in energy beside many of their compounds, so one that has been made can seem unstable, most of all where that element is among its competing phases.", "r²SCAN can give a metal moments that are too large, or that the real one lacks, and can choose the wrong order."], "structure": {"cell": {"a": 4.57, "b": 6.483, "c": 13.696}, "sites": [["Hf", "4g", 0, 0.2524, 0], ["Hf", "8l", 0, 0.2482, 0.3327], ["Cr", "2b", 0, 0.5, 0.5], ["Ru", "2c", 0.5, 0.5, 0], ["Ru", "4i", 0, 0, 0.1646], ["Ru", "4j", 0.5, 0, 0.3328]], "relaxed_in": "r²SCAN", "starting_structure": "a calculated one from the Alexandria database"}, "values": {"sites": {"Ru1": {"isomer_shift_mm_per_s": -0.06, "quadrupole_coupling_mm_per_s": -0.18, "Vzz_1e21_V_per_m2": -2.38, "asymmetry": 0.23, "Vzz_axis": "along b", "contact_hyperfine_field_T": null}, "Ru2": {"isomer_shift_mm_per_s": -0.05, "quadrupole_coupling_mm_per_s": 0.11, "Vzz_1e21_V_per_m2": 1.4, "asymmetry": 0.16, "Vzz_axis": "along b", "contact_hyperfine_field_T": null}, "Ru3": {"isomer_shift_mm_per_s": -0.09, "quadrupole_coupling_mm_per_s": -0.03, "Vzz_1e21_V_per_m2": -0.4, "asymmetry": 0.79, "Vzz_axis": "along a", "contact_hyperfine_field_T": null}}, "mean_isomer_shift_mm_per_s": -0.07}, "ground_state": {"method": "r²SCAN", "program": "dft", "energy_above_hull_meV_per_atom": 39, "magnetic_order": "ferromagnetic"}, "notes_on_the_results": {"notes": ["At Ru1 the calculation gives a contact hyperfine field of −8.5 T, counted as positive along the crystal's net spin moment.", "At Ru2 the calculation gives a contact hyperfine field of −9.9 T, counted as positive along the crystal's net spin moment.", "At Ru3 the calculation gives a contact hyperfine field of −1.6 T, counted as positive along the crystal's net spin moment.", "By Löwdin's projections, Ru1's d orbitals hold 7.40 electrons, and dxy + dx²−y² − (dxz + dyz)/2 − dz² is +0.03, with z along the axis of Vzz; Ru2's d orbitals hold 7.40 electrons, and dxy + dx²−y² − (dxz + dyz)/2 − dz² is −0.01, with z along the axis of Vzz; Ru3's d orbitals hold 7.43 electrons, and dxy + dx²−y² − (dxz + dyz)/2 − dz² is 0.00, with z along the axis of Vzz. These counts move charge from anions to cations, so they compare only between sites with like neighbours, and to about 0.03 electron. A positive imbalance makes Vzz more positive, but uneven p orbitals, which aren't counted, often outweigh it."]}, "run_times": {"this_property": ["r²SCAN single point with electric field gradients, 2 runs (12 atoms, spin-polarised): 59 s (960 k-points) and 99 s (480 k-points) on 16 vCPUs.", "r²SCAN single point (12 atoms, 576 k-points, spin-polarised): 3.2 min on 16 vCPUs (Intel Xeon).", "Together these used 93 vCPU-minutes."]}}